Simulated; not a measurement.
{"formula": "SrPd2Sn", "space_group": "Pnma", "property": "orbital make-up of the electronic states", "method": {"name": "r²SCAN, with Löwdin's projections of the states", "program": "our DFT code", "known_error": "In our tests on 61 crystals, our DFT code and VASP agreed within 0.05 eV on a centre and 1 point on a share nine times in ten, but another choice of orbitals often changes a share by 10 to 60% of itself, and typically moves a centre by 0.1 eV, or by 0.3 for an early metal's d and 0.7 for a metal's p."}, "notes": ["Our DFT code projects the states on free atoms' orbitals, made orthogonal by Löwdin's method, and our own script averages over energy, so counts and shares are approximate.", "A shell's centre is the mean energy of the middle 80% of its filled states, over all its element's atoms, and its marks are the means around their 10% and 90% points. Its count includes its share of the bonds, so a formally empty shell has one too.", "Energies are from the Fermi level, and states are counted down to −12 eV, or −17 for Sn 5s and Sn 5p. A shell may have gaps between its marks, so its centre is a mean and needn't be a level. Weight in a distant band can pull a mark far out, and the centre too.", "Densities of states are of both spins, and are converged to about 5%, except beside narrow peaks and in dips. Those at the Fermi level are averaged over about 0.1 eV, so beside a steep edge they take in its tail.", "The rest of the states lies in shells that aren't named, such as most elements' outer s, or in no orbital, as between the atoms. Most metals' empty p shells aren't projected on, so their neighbours' counts and shares take in part of that weight.", "The empty d shell of Sr is projected on for the shares, and not for the counts.", "The d shell of Sr is wide enough to take in part of the neighbours' states, so its weight at the Fermi level can be too high.", "These states are calculated without spin–orbit coupling, which would split Sn 5p."], "values": {"filled_shells": {"Pd 4d": {"electrons_per_atom": 9.5, "centre_eV": -2.77, "lower_mark_eV": -4.1, "upper_mark_eV": -1.7}, "Sn 5s": {"electrons_per_atom": 1.5, "centre_eV": -7.65, "lower_mark_eV": -8.6, "upper_mark_eV": -2.5}, "Sn 5p": {"electrons_per_atom": 3.1, "centre_eV": -2.62, "lower_mark_eV": -4.7, "upper_mark_eV": -0.3}}, "states_at_the_fermi_level_per_eV_per_atom": 0.44, "mean_states_per_eV_per_atom_in_ranges_from_the_fermi_level": {"−1.5 to 0 eV": 0.48, "−0.3 to 0 eV": 0.47, "0 to 0.3 eV": 0.39, "0 to 1.5 eV": 0.32}, "shares_at_the_fermi_level_percent": {"Sn 5p": 39, "Pd 4d": 26, "Sr 4d": 19, "Sn 5s": 2, "the rest": 14}, "states_at_the_fermi_level_per_eV_per_atom_of_its_element": {"Sr 4d": 0.34, "Pd 4d": 0.23, "Sn 5s": 0.038, "Sn 5p": 0.68}}, "structure": {"cell": {"a": 7.911, "b": 7.113, "c": 6.462}, "sites": [["Sr", "4c", 0.0188, 0.25, 0.1585], ["Pd", "8d", 0.1635, 0.0564, 0.5828], ["Sn", "4c", 0.3656, 0.25, 0.8426]], "relaxed_in": "r²SCAN", "starting_structure": "a calculated one from the Alexandria database"}, "ground_state": {"method": "r²SCAN", "program": "our DFT code", "energy_above_hull_meV_per_atom": 0, "magnetic_order": "none"}, "notes_on_the_results": {"notes": ["Within 1.5 eV of the Fermi level the density of states, per eV and atom and averaged over about 0.1 eV, is highest (0.62) at the lower end of that range. Within 1.5 eV of the Fermi level it is lowest (0.25) at +0.60 eV."]}, "run_times": {"this_property": ["Our DFT code, r²SCAN single point with density of states, 2 runs (16 atoms, 150 k-points, 810-point k-mesh for the density of states): 55 to 56 s each on 16 vCPUs (AMD EPYC).", "Of these, the runs added for the analysis of the shells (methods run: r²SCAN) used 15 vCPU-minutes.", "Of these, the runs added for the analysis of the Fermi level (methods run: r²SCAN) used 15 vCPU-minutes.", "A calculation may also rest on runs that weren't added for it."]}}